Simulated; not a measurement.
{"defect": "Ga in place of Al", "place": "0.3 Å into the amorphous Al₂O₃ from interface 2, amorphous InGa₃Zn₂O₈ over amorphous Al₂O₃", "stack": "amorphous Al₂O₃ on amorphous InGa₃Zn₂O₈", "series": ["Ga on the Al site of amorphous Al₂O₃ in a stack of amorphous Al₂O₃ on amorphous InGa₃Zn₂O₈, by its depth at interface 2, amorphous InGa₃Zn₂O₈ over amorphous Al₂O₃"], "model": "The clean cell has 270 atoms and is 11.0 × 11.0 Å in the plane. It repeats 14 Å of amorphous InGa₃Zn₂O₈ and 11 Å of amorphous Al₂O₃, with no vacuum. The periodic stack has 14 Å of amorphous InGa₃Zn₂O₈ and 11 Å of amorphous Al₂O₃, with two abrupt interfaces and no hydrogen. Both glasses were melted and quenched together, with walls to keep their cations from mixing, on the learned potential NEP89, and then annealed on the learned potential PET-MAD, while a restraint kept the layers from polarising along the normal. This one was chosen from 8 that r²SCAN relaxed, by their energies, gaps, built-in fields and odd coordinations. It was quenched as InGaZnO₄, and Ga then replaced half of the In, evenly in depth and on the sites with fewer neighbours. r²SCAN aged it by keeping whichever of 1022 local disturbances lowered it, and relaxed its atoms and its period at a fixed area. The glass rearranged on that replacement, with atoms moving by up to 2.2 Å, so a site may have other neighbours than in the InGaZnO₄ stack. It is one model of many possible local structures.", "method": "Plane-wave PAW DFT in our DFT code, with waves that fade out about a cutoff of 510 eV and end at 561, the one k-point (¼, ¼, ¼) and 0.01 eV of Gaussian smearing. The meta-GGA r²SCAN and the screened hybrid HSE06 each relaxed all the atoms, at a fixed lattice. The learned potential PET-MAD, which knows no charge, relaxed 48 starts near this site and proposed 16 forms. Rough neutral single points, and then the relaxed states' orbitals, suggested which charges could be stable with the Fermi level between about 0.0 and 4.5 eV on HSE06's scale below. No charge past ±4 was tried, nor past ±2 in a cell that differs from the clean one only by an O atom or an added H. r²SCAN relaxed the likeliest forms, and some that were built by rule, with the charge +2, +1, 0 or −1. In each charge that it held, it also relaxed any new form among the lowest two that another learned potential found from those forms and 32 or more distortions. That search had two rounds, whose starts and forms are counted together, repeats included. The second had more and other distortions, and handed up to twice as many forms to r²SCAN. In the end each charge's Gaussian was moved across the layers from the defect's centre, by its fitted dipole over that charge and by 4 Å at most. The dipole was fitted again there, and that correction is the one used unless it gave a lower energy. The forms were then ranked again. HSE06 relaxed the lowest of them and further starts, with the charge +2, +1, 0 or −1. Each charge's lowest state was then solved again, in every functional, with a free spin and a search for lower electronic states. A charge counts only if it stays at the defect. Its periodic images are removed by this study's own solution of Komsa and Pasquarello's model, with a Gaussian charge and a fitted dipole between layers of calculated permittivity, lined up at the far atoms. As a check, HSE06 relaxed each state again in a cell of twice the area, without that search. A layer's band edges are calculated apart, in the same functional on a k-mesh, and lined up by the potential at its inner atoms. They are the bulk material's, and lack a thin layer's confinement, though a monolayer's are those of the lone sheet. A crystal's have r²SCAN's shift from spin–orbit coupling, which nothing else has, and a glass's lie in the tails of its bands. No energy has vibrations or temperature.", "known_errors": "Against 10 measured levels of dangling bonds at Si and SiC under SiO₂, HSE06 was 0.58 eV off on average (28% of the gap). That failed our check, as it did no better between like cases than predicting no change. On Si its +1/0 levels were on average 0.31 eV too low (28%), and its 0/−1 levels 0.13 eV too high (12%). On SiC those of a C adatom over a second-layer C, which may not be the measured centre, were 2.01 eV too high (62%). Against 46 measured levels of main-group defects in bulk crystals, placed in the middle of such stacks' channels, HSE06 gave a value for 43, and was 0.13 eV off on average (7% of the gap). That missed our marks, but beat predicting no change between like cases. Against 24 measured levels of transition metals placed likewise, HSE06 was 0.18 eV off on average (13% of the gap). That passed our check. Against 9 measured levels in insulators, which are less surely assigned, HSE06 gave a value for 7, and was 0.54 eV off on average (8% of the insulator's calculated gap), mostly too low. That missed our marks, but beat predicting no change between like cases. Against 36 measured valence offsets at insulators, HSE06 was 0.73 eV off on average (36% of their size), mostly too low. That missed our marks, but beat predicting no change between like cases. HSE06's isotropic hyperfine couplings were a median of 22% from 9 measured ones. That missed our marks, but beat predicting no change between like cases. A 4×4 k-mesh moved r²SCAN's formation energies of seven defects by up to 0.03 eV (about 1%) in a stack on Si that is 12 Å wide, and a Si vacancy's by 0.18 eV (about 5%) in one of 11 Å. The search for forms had one round unless the method says two, and it can miss a lower one, above all in a glass. After one round, a harder search put some charge over 0.1 eV lower in r²SCAN in 18 of 70 random defects, by 0.55 eV on average (19% of those formation energies) and up to 1.3. After two, a third round did so in 8 of 50 others, by 0.47 eV on average (23% of those formation energies) and up to 1.0. A state with fewer than two unpaired electrons had our DFT code's light search for lower electronic states, and its standard one lowered none of 180 such states. In 139 defects, VASP's r²SCAN levels on the same structures differed by 0.02 eV on average (0.8% of the first layer's HSE06 gap).", "notes": ["In HSE06's charge +2 the stack's own anions have bonded to each other (O208–O236), which takes two holes. A level that makes such a bond may be the stack's own, and the search reaches it beside only some defects.", "The defect may have further levels in its own layer's wider gap, since a charge whose orbital lies in the bands of amorphous InGa₃Zn₂O₈ can't be kept on it here.", "A level within about 1 eV of an edge of amorphous Al₂O₃ may be that of a carrier which the glass traps by itself, beside the defect.", "In HSE06 the valence band of amorphous Al₂O₃ reaches into the gap of amorphous InGa₃Zn₂O₈, to 0.37 eV, so a level or a Fermi level under that lies in that band."], "conventions": "Edges, levels and orbitals count from each functional's own valence edge of amorphous InGa₃Zn₂O₈, where that layer comes nearest to the defect. A formation energy has the Fermi level there, and exchanges atoms with α-Ga and fcc Al. A solid element has its r²SCAN structure, a dense k-mesh, and no spin unless it's Cr, Mn, Fe, Co or Ni. A hybrid's energy for a metal is a doubtful zero, as the program often warned there of an unstable state, and its search lowered Co and Ni by 0.1 to 0.3 eV an atom. Atoms keep their numbers in the clean stack. The near atoms' places count from the defect's centre, with z across the layers. Each is at its periodic image nearest that, so a bond may cross the cell's edge. An IAO charge is an atom's charge in our DFT code's intrinsic atomic orbitals. A distortion includes any shift of whole layers against each other, which so small a cell can exaggerate.", "the_site_in_the_clean_stack_in_HSE06": {"atoms": [{"atom": "Al181", "bonds_angstrom": ["O 1.761", "O 1.762", "O 1.780", "O 1.795"], "bond_angles_degrees": [100.3, 102.0, 104.8, 108.5, 113.7, 128.0], "iao_charge": 1.33}]}, "band_edges_eV": {"HSE06": {"amorphous InGa₃Zn₂O₈": {"valence": 0.0, "conduction": 2.86}, "amorphous Al₂O₃": {"valence": 0.37, "conduction": 5.81}}, "HISS": {"amorphous InGa₃Zn₂O₈": {"valence": 0.0, "conduction": 3.81}, "amorphous Al₂O₃": {"valence": 0.33, "conduction": 6.84}}, "TASK": {"amorphous InGa₃Zn₂O₈": {"valence": 0.0, "conduction": 2.71}, "amorphous Al₂O₃": {"valence": 0.26, "conduction": 6.38}}, "r²SCAN": {"amorphous InGa₃Zn₂O₈": {"valence": 0.0, "conduction": 1.71}, "amorphous Al₂O₃": {"valence": 0.34, "conduction": 4.71}}}, "lowest held charges as the Fermi level rises through the gap of amorphous InGa₃Zn₂O₈": {"HSE06": ["+2", "0"], "HISS": ["+2", "0"], "TASK": ["0"], "r²SCAN": ["+2", "+1", "0"]}, "charge_transition_levels": [{"charges": "+2/+1", "eV": {"HSE06": 1.26, "HISS": 1.83, "TASK": -0.13, "r²SCAN": 0.06}, "against amorphous InGa₃Zn₂O₈": {"in the gap": ["HSE06", "HISS", "r²SCAN"], "under the valence edge": ["TASK"]}, "in_HSE06": {"both_charges_can_be_the_lowest": false, "mass_weighted_distortion_angstrom_root_u": 12.5, "note": "The two charges differ in their bonds, so the distortion and any relaxation energy include that rebonding, which may have a barrier.", "from the edges of amorphous InGa₃Zn₂O₈, eV": {"over_valence": 1.26, "under_conduction": 1.6}, "from the edges of amorphous Al₂O₃, eV": {"over_valence": 0.89, "under_conduction": 4.54}, "eV in a cell of twice the area": 1.21}}, {"charges": "+2/0", "eV": {"HSE06": 1.05, "HISS": 1.54, "TASK": -0.13, "r²SCAN": 0.06}, "against amorphous InGa₃Zn₂O₈": {"in the gap": ["HSE06", "HISS", "r²SCAN"], "under the valence edge": ["TASK"]}, "in_HSE06": {"both_charges_can_be_the_lowest": true, "mass_weighted_distortion_angstrom_root_u": 12.1, "note": "The two charges differ in their bonds, so the distortion and any relaxation energy include that rebonding, which may have a barrier.", "from the edges of amorphous InGa₃Zn₂O₈, eV": {"over_valence": 1.05, "under_conduction": 1.81}, "from the edges of amorphous Al₂O₃, eV": {"over_valence": 0.68, "under_conduction": 4.76}, "eV in a cell of twice the area": 1.02}}, {"charges": "+1/0", "eV": {"HSE06": 0.83, "HISS": 1.25, "TASK": -0.14, "r²SCAN": 0.07}, "against amorphous InGa₃Zn₂O₈": {"in the gap": ["HSE06", "HISS", "r²SCAN"], "under the valence edge": ["TASK"]}, "in_HSE06": {"both_charges_can_be_the_lowest": false, "mass_weighted_distortion_angstrom_root_u": 4.3, "note": "The two charges differ in their bonds, so the distortion and any relaxation energy include that rebonding, which may have a barrier.", "from the edges of amorphous InGa₃Zn₂O₈, eV": {"over_valence": 0.83, "under_conduction": 2.03}, "from the edges of amorphous Al₂O₃, eV": {"over_valence": 0.46, "under_conduction": 4.98}, "at the fixed atoms of charge +1": {"vertical_level_eV": 2.74, "relaxation_energy_eV": 1.91}, "eV in a cell of twice the area": 0.82}}], "U = E(q+1) + E(q−1) − 2E(q), in eV, by q": {"+1": {"HSE06": -0.43, "HISS": -0.59, "TASK": -0.02, "r²SCAN": 0.01}}, "charge_states": [{"charge": "+2", "formation_energy_eV": {"HSE06": 0.77, "HISS": -0.07, "r²SCAN": 2.81}, "in_HSE06": {"net_spin_moment_mu_B": 0, "atoms": [{"atom": "Ga271", "bonds_angstrom": {"O135": 1.806, "O114": 1.825, "O194": 1.873, "O208": 1.945}, "bond_angles_degrees": [97.1, 101.2, 102.2, 106.8, 114.8, 130.9], "iao_charge": 1.17}, {"atom": "O82", "bonds_angstrom": {"Al172": 1.885, "Al153": 1.916, "Al176": 2.042, "Al171": 2.144}, "bond_angles_degrees": [89.2, 90.4, 92.4, 96.3, 98.0, 172.9], "iao_charge": -0.87, "iao_charge_in_the_clean_stack": -0.87}, {"atom": "Al149", "bonds_angstrom": {"O105": 1.736, "O204": 1.757, "O134": 1.766, "O130": 1.781}, "bond_angles_degrees": [92.6, 94.0, 114.9, 115.3, 117.1, 118.6], "iao_charge": 1.31, "iao_charge_in_the_clean_stack": 1.29}, {"atom": "O123", "bonds_angstrom": {"Al175": 1.801, "Al166": 1.829, "Al162": 2.039}, "bond_angles_degrees": [100.9, 106.6, 143.9], "iao_charge": -0.89, "iao_charge_in_the_clean_stack": -0.89}, {"atom": "Al142", "bonds_angstrom": {"O111": 1.77, "O207": 1.812, "O139": 1.82, "O197": 1.82}, "bond_angles_degrees": [92.4, 100.9, 110.5, 110.9, 118.6, 123.7], "iao_charge": 1.37, "iao_charge_in_the_clean_stack": 1.32}, {"atom": "Al146", "bonds_angstrom": {"O225": 1.782, "O113": 1.827, "O115": 1.832, "O133": 1.833}, "bond_angles_degrees": [81.3, 93.2, 102.3, 106.1, 111.4, 157.6], "iao_charge": 1.39, "iao_charge_in_the_clean_stack": 1.35}, {"atom": "O213", "bonds_angstrom": {"Al167": 1.767, "Al189": 1.863, "Al186": 1.944}, "bond_angles_degrees": [94.7, 116.1, 119.0], "iao_charge": -0.88, "iao_charge_in_the_clean_stack": -0.85}, {"atom": "Al151", "bonds_angstrom": {"O233": 1.761, "O217": 1.796, "O139": 1.808, "O125": 1.81}, "bond_angles_degrees": [89.9, 93.0, 100.4, 113.3, 115.1, 139.6], "iao_charge": 1.37, "iao_charge_in_the_clean_stack": 1.31}], "new_bonds_angstrom": {"O82–Al176": 2.04, "O86–Al185": 2.09, "O97–Al187": 2.1, "O114–Ga271": 1.83, "O123–Al166": 1.83, "O135–Ga271": 1.81, "O194–Ga271": 1.87, "O208–O236": 1.46, "O208–Ga271": 1.94}, "broken_bonds_angstrom": {"O82–Al149": 2.62, "O123–Al142": 2.77, "Al146–O213": 2.66, "Al151–O236": 2.57, "Al166–O208": 3.52}, "largest_move_of_a_host_atom_angstrom": {"within 5 Å": 1.44, "beyond": 0.63}, "included_correction_for_periodic_images_eV": 0.31, "near_atoms_angstrom": {"Ga271": [-0.05, 0.03, -0.14], "O135": [-1.22, -0.98, 0.79], "O114": [1.22, 1.21, 0.42], "O194": [0.98, -1.15, -1.17], "O208": [-0.85, 1.17, -1.5], "O236": [-0.37, 0.7, -2.79], "Al160": [-0.05, -2.5, -1.66], "Al177": [2.69, -0.77, -1.53], "O73": [-1.69, -2.1, -1.83], "Ga28": [2.91, 0.89, 1.2], "O67": [0.56, -0.19, 3.22], "Zn46": [0.86, 3.13, 0.93], "Ga5": [-1.16, -2.97, 1.22], "O267": [2.58, 0.88, -2.26], "Ga32": [-3.24, -0.88, 1.21], "Al185": [-1.11, 3.04, -1.79], "Al166": [-3.23, -1.39, -1.92], "O139": [-3.14, -0.18, -3.21], "Al151": [-1.89, -0.5, -4.48], "O217": [-0.51, -1.6, -4.8], "O233": [-1.74, 1.11, -5.19], "O197": [5.26, 0.71, -2.03], "O123": [-4.43, -2.4, -2.88], "Al142": [-4.87, 0.25, -3.57], "Al162": [4.62, -2.52, -3.47], "Al175": [-3.58, -2.91, -4.39], "O125": [-3.06, -1.56, -5.37], "O111": [-4.4, 1.69, -4.48], "O207": [4.94, -0.89, -4.31], "Al167": [2.88, 2.01, -5.64], "Al189": [4.26, -0.77, -6.04], "O213": [3.74, 0.89, -6.71], "O115": [1.68, 0.03, -8.97], "Al186": [-5.47, 1.42, -7.25], "Al176": [-5.45, -3.86, -6.93], "Al146": [3.31, 0.78, -9.33], "Al171": [3.21, -4.63, -8.68], "O133": [4.98, 1.45, -8.99], "O113": [3.68, -0.94, -9.84], "Al153": [-4.08, -3.1, -9.22], "O82": [5.22, -3.94, -8.94], "O225": [3.07, 1.83, -10.75], "O134": [2.89, -4.17, -10.47], "Al172": [-5.19, 5.3, -9.24], "Al149": [4.38, -4.17, -11.42], "O105": [5.0, -2.6, -11.82], "O204": [-5.4, -5.36, -11.0], "O130": [4.3, -4.67, 12.23]}}, "change of HSE06's formation energy in a cell of twice the area, eV": 0.05, "higher_forms_without_the_electronic_search": {"r²SCAN": [{"eV_higher": 0.62, "net_spin_moment_mu_B": 0, "new_bonds_angstrom": {"O73–Al191": 2.11, "O82–Al176": 2.05, "O97–Al187": 2.04, "O114–Ga271": 1.81, "O123–Al166": 1.81, "O135–O208": 1.47, "Al185–O236": 1.86, "O194–Ga271": 1.88, "O208–Ga271": 1.81, "O236–Ga271": 1.87}, "broken_bonds_angstrom": {"O82–Al149": 2.57, "O123–Al142": 2.78, "Al146–O213": 2.72, "Al151–O236": 3.5, "Al166–O208": 4.17, "Al185–O208": 4.31}}]}}, {"charge": "+1", "formation_energy_eV": {"HSE06": 2.03, "HISS": 1.77, "r²SCAN": 2.87}, "in_HSE06": {"net_spin_moment_mu_B": 1, "atoms": [{"atom": "Ga271", "bonds_angstrom": {"O114": 1.799, "O208": 1.85, "O194": 1.861, "O135": 1.87}, "bond_angles_degrees": [94.5, 98.5, 102.5, 104.9, 118.4, 139.8], "iao_charge": 1.17}, {"atom": "O73", "bonds_angstrom": {"Al160": 1.762, "Al166": 1.778}, "bond_angles_degrees": [141.5], "iao_charge": -0.68, "iao_charge_in_the_clean_stack": -0.95}, {"atom": "O135", "bonds_angstrom": {"Ga271": 1.87, "Ga5": 2.004}, "bond_angles_degrees": [139.8], "iao_charge": -0.59, "iao_charge_in_the_clean_stack": -0.84}, {"atom": "O82", "bonds_angstrom": {"Al172": 1.882, "Al153": 1.908, "Al176": 2.124, "Al171": 2.141}, "bond_angles_degrees": [87.5, 90.0, 93.1, 96.8, 97.0, 173.0], "iao_charge": -0.87, "iao_charge_in_the_clean_stack": -0.87}, {"atom": "Al149", "bonds_angstrom": {"O105": 1.737, "O204": 1.758, "O134": 1.758, "O130": 1.79}, "bond_angles_degrees": [92.8, 93.0, 114.4, 116.3, 116.9, 118.5], "iao_charge": 1.3, "iao_charge_in_the_clean_stack": 1.29}], "new_bonds_angstrom": {"O82–Al176": 2.12, "O114–Ga271": 1.8, "O135–Ga271": 1.87, "O194–Ga271": 1.86, "O208–Ga271": 1.85}, "broken_bonds_angstrom": {"O82–Al149": 2.59}, "largest_move_of_a_host_atom_angstrom": {"within 5 Å": 0.33, "beyond": 0.25}, "hirshfeld_spins": {"O73": 0.47, "O135": 0.46}, "hyperfine_couplings_MHz": [{"atom": "O135", "isotope": "O-17", "isotropic": -69.7, "principal_values": [-231.6, 11.2, 11.4]}, {"atom": "O73", "isotope": "O-17", "isotropic": -60.2, "principal_values": [-228.5, 23.4, 24.4]}, {"atom": "Ga271", "isotope": "Ga-69", "isotropic": -56.6, "principal_values": [-59.0, -56.4, -54.3]}, {"atom": "Al160", "isotope": "Al-27", "isotropic": -17.4, "principal_values": [-19.0, -17.5, -15.8]}], "localised_orbitals": [{"eV": 2.16, "spin": "down", "filling": 0.0, "share_on_the_near_atoms": 0.91, "largest_shares": {"O73": 0.44, "O135": 0.42}}], "included_correction_for_periodic_images_eV": 0.06, "near_atoms_angstrom": {"Ga271": [0.08, 0.05, -0.07], "O135": [-1.11, -1.18, 0.69], "O208": [-1.25, 1.03, -0.9], "O114": [1.31, 1.27, 0.44], "O194": [1.08, -1.13, -1.09], "O73": [-1.54, -1.75, -1.41], "Al166": [-2.39, -0.19, -1.53], "Al160": [0.06, -2.46, -1.6], "O67": [0.49, -0.18, 3.11], "Al177": [2.74, -0.73, -1.58], "Ga28": [2.97, 0.89, 1.2], "Al185": [-1.17, 2.68, -1.58], "O236": [-0.31, 0.33, -3.37], "Zn46": [0.98, 3.19, 1.02], "Ga5": [-1.18, -3.11, 1.22], "O267": [2.54, 0.86, -2.38], "Ga32": [-3.37, -0.96, 1.28], "Al176": [-5.38, -3.86, -6.86], "Al171": [3.25, -4.63, -8.68], "Al153": [-4.06, -3.07, -9.19], "O82": [5.25, -3.92, -8.95], "O134": [2.91, -4.17, -10.48], "Al172": [-5.16, 5.31, -9.23], "Al149": [4.41, -4.15, -11.39], "O105": [4.97, -2.56, -11.81], "O204": [-5.34, -5.33, -11.0], "O130": [4.33, -4.66, 12.24]}}, "change of HSE06's formation energy in a cell of twice the area, eV": 0.0, "higher_forms_without_the_electronic_search": {"r²SCAN": [{"eV_higher": 0.5, "net_spin_moment_mu_B": 1, "new_bonds_angstrom": {"O82–Al176": 2.08, "O97–Al187": 2.18, "O114–Ga271": 1.85, "O123–Al166": 1.84, "O135–Ga271": 1.83, "O194–Ga271": 1.89, "O208–Ga271": 1.82}, "broken_bonds_angstrom": {"O82–Al149": 2.61, "O123–Al142": 2.73, "Al146–O213": 2.48, "Al166–O208": 3.29}}, {"eV_higher": 0.76, "net_spin_moment_mu_B": 1, "new_bonds_angstrom": {"Zn46–O136": 2.22, "O82–Al176": 2.15, "O93–Ga271": 1.97, "O114–Ga271": 1.85, "O135–Ga271": 1.82, "O194–Ga271": 1.9}, "broken_bonds_angstrom": {"Ga9–O92": 2.68, "In26–O93": 2.84, "Zn46–O77": 2.68, "O82–Al149": 2.54}}]}}, {"charge": "0", "formation_energy_eV": {"HSE06": 2.86, "HISS": 3.01, "r²SCAN": 2.94}, "in_HSE06": {"net_spin_moment_mu_B": 0, "atoms": [{"atom": "Ga271", "bonds_angstrom": {"O114": 1.827, "O135": 1.829, "O208": 1.858, "O194": 1.874}, "bond_angles_degrees": [99.2, 100.7, 104.0, 108.5, 112.9, 131.5], "iao_charge": 1.15}], "new_bonds_angstrom": {"O114–Ga271": 1.83, "O135–Ga271": 1.83, "O194–Ga271": 1.87, "O208–Ga271": 1.86}, "largest_move_of_a_host_atom_angstrom": {"within 5 Å": 0.09, "beyond": 0.03}, "included_correction_for_periodic_images_eV": 0.0, "near_atoms_angstrom": {"Ga271": [0.0, 0.0, 0.0], "O114": [1.27, 1.23, 0.46], "O135": [-1.11, -1.04, 1.02], "O208": [-1.25, 0.98, -0.97], "O194": [1.04, -1.12, -1.08], "Al166": [-2.37, -0.28, -1.61], "O73": [-1.56, -1.79, -1.65], "Al160": [0.0, -2.44, -1.65], "Al177": [2.7, -0.72, -1.56], "Al185": [-1.19, 2.64, -1.59], "Ga28": [2.96, 0.89, 1.19], "O67": [0.57, -0.19, 3.31], "Zn46": [0.93, 3.15, 0.99], "Ga5": [-1.14, -3.01, 1.22], "O236": [-0.3, 0.41, -3.5], "Ga32": [-3.23, -0.89, 1.25], "O267": [2.54, 0.86, -2.38]}}, "change of HSE06's formation energy in a cell of twice the area, eV": -0.01, "higher_forms_without_the_electronic_search": {"r²SCAN": [{"eV_higher": 0.38, "net_spin_moment_mu_B": 0, "new_bonds_angstrom": {"O82–Al176": 2.16, "O114–Ga271": 1.83, "O135–Ga271": 1.82, "Al160–O236": 1.87, "O194–Ga271": 1.88, "O208–Ga271": 1.89}, "broken_bonds_angstrom": {"O82–Al149": 2.56, "O89–Al160": 3.0}}, {"eV_higher": 1.07, "net_spin_moment_mu_B": 0, "new_bonds_angstrom": {"Zn46–O136": 2.21, "O82–Al176": 2.1, "O114–Ga271": 1.88, "O123–Al166": 1.84, "O135–Ga271": 1.84, "O194–Ga271": 1.9, "O208–Ga271": 1.76}, "broken_bonds_angstrom": {"Zn46–O77": 2.71, "O82–Al149": 2.58, "O123–Al142": 2.69, "Al166–O208": 3.34}}]}}], "to_add_to_HSE06's_formation_energies_eV": {"with Al from amorphous Al₂O₃ that is in equilibrium with the element O": -7.49}, "charges_tried_and_not_held": {"HSE06": {"−1": "an electron lay in the stack's own empty states, wholly or in part"}, "r²SCAN": {"−1": "an electron lay in the stack's own empty states, wholly or in part"}}, "agreement_of_the_functionals": {"formation_energies_of_one_sign": "2 of 3"}, "run_times": ["r²SCAN relaxation in our DFT code, 12 runs (270 atoms): 85 to 1,733 s each on 16 vCPUs (AMD EPYC, Intel Xeon).", "search of the defect's forms with the learned potential PET-MAD, 2 runs (270 atoms): 227 to 299 s each on 16 vCPUs (AMD EPYC, Intel Xeon).", "r²SCAN single point with a search for lower states in our DFT code, 3 runs (270 atoms): 137 to 206 s each on 16 vCPUs (AMD EPYC).", "r²SCAN rough single points on the proposed forms in our DFT code, 5 runs (270 atoms): 32 to 193 s each on 16 vCPUs (AMD EPYC, Intel Xeon).", "relaxations with a learned potential, and not DFT, 4 runs (270 atoms): 8 to 18 s each on one shared H100.", "r²SCAN relaxation in our DFT code, 12 runs (270 atoms): 13 to 40 s each on one H100.", "r²SCAN single point with a search for lower states in our DFT code (270 atoms): 13 s on one H100.", "HSE06 relaxation in our DFT code, 2 runs (270 to 540 atoms): 25 to 29 s each on one H200.", "HSE06 single point with a search for lower states in our DFT code (270 atoms): 588 s on 32 vCPUs (AMD EPYC).", "HSE06 relaxation in our DFT code, 2 runs (270 atoms): 395 to 550 s each on 16 vCPUs (AMD EPYC).", "HSE06 relaxation in our DFT code (270 atoms): 1,233 s on 32 vCPUs (Intel Xeon).", "HSE06 relaxation in our DFT code, 5 runs (270 to 540 atoms): 35 to 99 s each on one H100.", "HSE06 single point with a search for lower states in our DFT code, 5 runs (270 atoms): 37 to 343 s each on one H100.", "HISS single point with a search for lower states in our DFT code, 3 runs (270 atoms): 51 to 55 s each on one H100.", "HISS single point with a search for lower states in our DFT code (270 atoms): 559 s on 32 vCPUs (AMD EPYC).", "TASK single point with a search for lower states in our DFT code, 3 runs (270 atoms): 14 to 18 s each on one H100.", "TASK single point with a search for lower states in our DFT code (270 atoms): 145 s on 16 vCPUs (AMD EPYC)."]}